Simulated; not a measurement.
{"formula": "Ce3Pd6Sb5", "space_group": "Pmmn", "property": "altermagnetism and spin splitting", "method": {"name": "r²SCAN", "program": "dft", "known_error": "Its classing of a given order agreed with a second analysis for all 137 antiferromagnets in our tests, so it is as sure as the calculated order and structure."}, "notes": ["The values leave out spin–orbit coupling.", "The remaining notes are on the crystal's structure and ground state.", "r²SCAN leaves the 4f electron of trivalent Ce at the Fermi level, which can make an insulator a metal. A partly filled 4f shell has several states in r²SCAN, and a calculation can end in one that is up to 0.1 eV per atom above the lowest.", "r²SCAN can give a metal moments that are too large, or that the real one lacks, and can choose the wrong order."], "structure": {"origin_choice": 2, "cell": {"a": 4.469, "b": 13.535, "c": 10.175}, "sites": [["Ce", "2a", 0.25, 0.25, 0.2435], ["Ce", "4e", 0.25, 0.5779, 0.2459], ["Pd", "2b", 0.25, 0.75, 0.0125], ["Pd", "2b", 0.25, 0.75, 0.4808], ["Pd", "4e", 0.25, 0.0887, 0.9931], ["Pd", "4e", 0.25, 0.5681, 0.6054], ["Sb", "2a", 0.25, 0.25, 0.8351], ["Sb", "4e", 0.25, 0.1226, 0.5219], ["Sb", "4e", 0.25, 0.5854, 0.862]], "relaxed_in": "r²SCAN", "starting_structure": "a measured one from the Crystallography Open Database"}, "values": {"is_altermagnet": false, "largest_spin_moment_within_a_sphere_μB": 0.99}, "ground_state": {"method": "r²SCAN", "program": "dft", "energy_above_hull_meV_per_atom": 0, "magnetic_order": "antiferromagnetic"}, "notes_on_the_results": {"notes": ["In the calculated order, spins are parallel out to 4.66 Å, and opposed in all of the Ce2–Ce2 pairs at 5.87 Å and in all of the Ce1–Ce2 pairs at 5.93 Å. An element's sites are numbered as they come in the structure. The real crystal's pattern can be another.", "It isn't an altermagnet, since an inversion takes one spin's atoms to the other's, which makes the two spins' bands the same at every k-point. None of the orders that were searched is one."]}}